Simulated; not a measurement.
{"formula": "Sc6CuGa5", "space_group": "Cmmm", "property": "relaxed structure and formation energy", "method": {"name": "r²SCAN", "program": "dft", "known_error": "On alloys and other crystals with few anions or none in our tests, it missed measured formation enthalpies by 0.05 eV per atom and volumes by 1.5% on average. Its competing phases and elements may have used any of our builds. Put on one zero, their energies agreed within 0.13 meV per atom in nine of ten, but about one magnetic run in fifty ended in another state."}, "notes": ["A learned potential took the relaxation's first steps, and DFT finished it. No distortion of lower symmetry was looked for, except any that an order of spins or orbitals brings, so the crystal may be unstable against one.", "The hull is built from a list of measured and predicted phases of these elements, in the same method. Most of those were relaxed by a learned potential and then loosely by DFT, which in a few left the potential's cell as it was.", "In our tests the cohesive energies of 22 transition metals missed by 0.4 eV per atom on average, and a compound carries its elements' errors in proportion.", "The states at the Fermi level are averaged over about 0.1 eV.", "A label such as Sc1 counts that element's sites, in the structure's order.", "The formation energy is relative to hcp Sc (ferromagnetic in r²SCAN, unlike the real metal; the moments lower that metal by about 40 meV per Sc atom), fcc Cu and α-Ga.", "Our list of phases has no other structure of this formula, so none was compared."], "structure": {"cell": {"a": 4.71, "b": 14.143, "c": 6.626}, "sites": [["Sc", "4k", 0, 0, 0.2474], ["Sc", "8n", 0, 0.3347, 0.2465], ["Cu", "2b", 0.5, 0, 0], ["Ga", "2c", 0.5, 0, 0.5], ["Ga", "4i", 0, 0.1622, 0], ["Ga", "4j", 0, 0.1674, 0.5]], "relaxed_in": "r²SCAN", "before_relaxation": {"source": "a calculated one from the Alexandria database", "space_group": "Cmmm", "cell": {"a": 4.742, "b": 14.252, "c": 6.647}, "sites": [["Sc", "4k", 0, 0, 0.2474], ["Sc", "8n", 0, 0.3349, 0.2468], ["Cu", "2b", 0.5, 0, 0], ["Ga", "2c", 0.5, 0, 0.5], ["Ga", "4i", 0, 0.1625, 0], ["Ga", "4j", 0, 0.1673, 0.5]]}}, "values": {"formation_energy_eV_per_atom": -0.593, "energy_above_hull_meV_per_atom": 43, "cohesive_energy_eV_per_atom": 4.11, "band_gap_eV": 0.0, "states_at_fermi_level_per_eV_per_atom": 0.53, "unenhanced_sommerfeld_coefficient_mJ_per_K2_per_mol_of_atoms": 1.24, "density_g_per_cm3": 5.13, "volume_Å3_per_atom": 18.39, "magnetic_order": "none", "dimensions_of_bonding": 3, "is_polar": false, "nearest_neighbours_Å": {"Sc–Ga": 2.82, "Sc–Cu": 2.85}, "neighbours": {"Sc1": "6 Ga (2 at 2.82, 2 at 2.89 and 2 at 2.90 Å), 2 Cu at 2.87 Å and 6 Sc (1 at 3.28, 4 at 3.32 and 1 at 3.35 Å)", "Sc2": "1 Cu at 2.85 Å, 7 Ga at 2.87 to 2.94 Å and 6 Sc (1 at 3.27, 2 at 3.32 and 3 at 3.36 Å)", "Cu": "8 Sc (4 at 2.85 and 4 at 2.87 Å) and 6 Ga (4 at 3.29 and 2 at 3.31 Å)", "Ga1": "8 Sc (4 at 2.88 and 4 at 2.89 Å), 2 Cu at 3.31 Å and 4 Ga at 3.34 Å", "Ga2": "8 Sc (2 at 2.82, 4 at 2.87 and 2 at 2.94 Å), 2 Cu at 3.29 Å and 2 Ga at 3.31 Å", "Ga3": "8 Sc (4 at 2.89 and 4 at 2.90 Å) and 6 Ga (2 at 3.31, 2 at 3.32 and 2 at 3.34 Å)"}, "lowest_mixture_of_other_formulas": [{"formula": "Sc3Ga2", "space_group": "I4/mcm", "share_of_atoms": 0.417, "formation_energy_eV_per_atom": -0.643, "structure_is_from": "the Materials Project"}, {"formula": "ScGa", "space_group": "Cmcm", "share_of_atoms": 0.333, "formation_energy_eV_per_atom": -0.683, "structure_is_from": "the Materials Project"}, {"formula": "ScCuGa", "space_group": "Imm2", "share_of_atoms": 0.25, "formation_energy_eV_per_atom": -0.561, "structure_is_from": "Alexandria"}], "energy_above_that_mixture_meV_per_atom": 43}, "notes_on_the_results": {"notes": ["The relaxed crystal is itself among the listed phases, one from Alexandria.", "No lower state came from starting with parallel or opposed spins."]}, "run_times": {"relaxation_and_ground_state": ["The learned potential PET-MAD, first guess at the structure, which DFT may not use (12 atoms): 9 s on 4 vCPUs (Intel Xeon).", "r²SCAN single point, 9 runs (12 atoms): from 12 s (144 k-points, light settings) to 62 s (144 k-points, spin-polarised, light settings) on 4 vCPUs, summing to 4.4 min.", "r²SCAN single point, 2 runs (12 atoms): 11 s (432 k-points) and 32 s (144 k-points, spin-polarised, light settings) on 16 vCPUs.", "r²SCAN relaxation (12 atoms, 200 k-points, 4 steps): 10 s on 16 vCPUs (AMD EPYC).", "r²SCAN single point with band energies (12 atoms, 192 k-points, bands at 188 k-points): 15 s on 16 vCPUs (AMD EPYC).", "Together these used 36 vCPU-minutes."]}}